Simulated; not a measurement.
{"formula": "Eu2MgNpO6", "space_group": "C2/m", "property": "Bader charges", "method": {"name": "r²SCAN+U (U = 1 eV on Np), with Bader's analysis of the density", "program": "our DFT code", "known_error": "In our tests on over 100 crystals, our DFT code's and VASP's mean charges of an element differed by 0.01 e in the median, and by about 0.3 e at most, in perchlorates, where our DFT code's match a calculation with all the electrons."}, "notes": ["Sites are numbered by element in the order of the structure's list, and are given only where an element's atoms differ by 0.05 e or more.", "A Bader charge is not an oxidation state: in a salt it's usually smaller, and in an alloy it also counts how the atoms share the space.", "Our own script averages the atoms' charges, and gives any maximum of the density on a bond between two like atoms of a non-metal or metalloid to those atoms.", "Electrons between the atoms, as in an electride, count as an atom's unless the density has a maximum there.", "The values leave out spin–orbit coupling.", "The remaining notes are on the crystal's structure and ground state.", "One compound that might be among its lowest competing phases, Eu₄Np₃O₁₂ (structure by analogy, space group P1, with 19 atoms in its primitive cell), went uncalculated, so the energy above the hull may be too low.", "r²SCAN can make the volume of a compound of divalent Eu 5% too small. It also binds trivalent Eu too weakly, by about 0.6 eV for each Eu atom beyond its usual error, in our test against measurement.", "The ground state's moments on neptunium are the spins alone, without the orbital moments that spin–orbit coupling brings. The real moments on neptunium, and their order, may be quite different, or they may vanish.", "An order of f orbitals can distort a crystal far more here than it really does.", "r²SCAN+U can choose the wrong magnetic order, or give one to a crystal that really has none."], "caution": "The crystal's structure or ground state is in some doubt; see the notes after the results.", "structure": {"cell": {"a": 9.824, "b": 5.713, "c": 5.805, "beta": 123.44}, "sites": [["Eu", "4i", 0.2566, 0, 0.7864], ["Mg", "2a", 0, 0, 0], ["Np", "2d", 0, 0.5, 0.5], ["O", "4i", 0.2553, 0, 0.3678], ["O", "8j", 0.0665, 0.2472, 0.8232]], "relaxed_in": "r²SCAN+U (U = 1 eV on Np)", "starting_structure": "a calculated one from the Open Quantum Materials Database"}, "values": {"mean_charges_e": {"Eu": 1.86, "Mg": 1.76, "Np": 2.6, "O": -1.35}, "charges_of_unlike_sites_e": {"O1": -1.3, "O2": -1.37}, "mean_basin_volumes_Å3": {"Eu": 16.9, "Mg": 4.7, "Np": 14.6, "O": 13.8}}, "ground_state": {"method": "r²SCAN+U", "program": "our DFT code", "energy_above_hull_meV_per_atom": 76, "magnetic_order": "ferromagnetic", "kind_of_order_is_decided_in_this_method": false}, "notes_on_the_results": {"notes": ["The remaining notes are on the crystal's structure and ground state.", "The crystal's relaxation moved far from the starting structure.", "The crystal's relaxation began in space group I4/m with 10 atoms in the primitive cell, and didn't keep that symmetry.", "Its Eu has a moment of about 6 μB, which marks it as trivalent, or nearly so. The real trivalent ion has no moment in its ground state, since its orbital moment, which is left out here, cancels its spin. r²SCAN+U also puts its one empty majority-spin 4f level at or just above the Fermi level, which closes any real gap or makes it far too narrow.", "The magnetic order is undecided, since the lowest states are too close to rank with confidence.", "r²SCAN puts europium's filled 4f states too high, which often closes a gap, and then makes its magnetic order unreliable. In that functional the crystal's electrons nearly fill whole bands, so the real one may well be a semiconductor."]}, "run_times": {"this_property": ["Our DFT code, r²SCAN+U single point with Bader charges (10 atoms, 720 k-points, spin-polarised): 2.6 min on 16 vCPUs (AMD EPYC)."]}}